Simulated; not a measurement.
{"formula": "Pr3Mn2Sb3O14", "space_group": "R-3m", "property": "orbital make-up of the electronic states", "method": {"name": "r²SCAN+U (U = 1.7 eV on Mn), with Löwdin's projections of the states", "program": "our DFT code", "known_error": "In our tests on eleven compounds of Cr to Ni, VASP's U, which acts on other orbitals than our DFT code's, gave the d states 1 to 9 points more of the valence edge, in one made the lowest empty state another band's, and moved the d states' centre up by up to 0.4 eV and the anion's p down by up to 0.6 in the five where those were compared, while another choice of orbitals often changes a share by 10 to 60% of itself."}, "notes": ["Our DFT code projects the states on free atoms' orbitals, made orthogonal by Löwdin's method, and our own script averages over energy, so counts and shares are approximate.", "A shell's centre is the mean energy of the middle 80% of its filled states, over all its element's atoms, and its marks are the means around their 10% and 90% points. Its count includes its share of the bonds, so a formally empty shell has one too.", "What a shell has below the lowest energy that is counted, as in the 2s bands of N, O and F, is left out, so its count can be short.", "Energies are from the valence-band top, and states are counted down to −12 eV, or −17 for Sb 5s. A shell may have gaps between its marks, so its centre is a mean and needn't be a level. Weight in a distant band can pull a mark far out, and the centre too.", "The U lowers the filled states of the shell that it acts on and raises the empty ones, so these figures depend on its size.", "The shares of the highest filled and the lowest empty state are means over any states that are degenerate with them. Those within 0.3 eV can differ, since a flatter band nearby can outweigh that state.", "The rest of the states lies in shells that aren't named, such as most elements' outer s, or in no orbital, as between the atoms. Most metals' empty p shells aren't projected on, so their neighbours' counts and shares take in part of that weight.", "The d shell of Pr is wide enough to take in part of the neighbours' states, so its weight in the filled states can be too high.", "These states are calculated without spin–orbit coupling, which would split Sb 5p.", "The remaining notes are on the crystal's structure and ground state.", "Pr is calculated as trivalent, with its 4f electrons held in the core, so their moment and levels are left out. Its PAW file is pslibrary's, regenerated with an added f projector that was set by agreement with VASP.", "Pr's filled 4f level can really lie above the anions' bands, and narrow the gap greatly.", "In our tests on oxides of divalent Mn or Ni, the gap in r²SCAN with a U was mostly too narrow, by up to 1.8 eV.", "The ground state's values with spin–orbit coupling are our DFT code's without it, plus the changes that VASP finds in r²SCAN+U, since our DFT code can't add it with our PAW files that hold 4f electrons in the core.", "r²SCAN+U can choose the wrong magnetic order, or give one to a crystal that really has none."], "caution": "The crystal's structure or ground state is in some doubt; see the notes after the results.", "structure": {"cell": {"a": 7.544, "c": 17.688}, "sites": [["Pr", "9d", 0.5, 0, 0.5], ["Mn", "3a", 0, 0, 0], ["Mn", "3b", 0, 0, 0.5], ["Sb", "9e", 0.5, 0, 0], ["O", "6c", 0, 0, 0.1133], ["O", "18h", 0.1314, 0.8686, 0.686], ["O", "18h", 0.1477, 0.8523, 0.4422]], "relaxed_in": "r²SCAN+U (U = 1.7 eV on Mn)", "starting_structure": "a calculated one from the Materials Project"}, "values": {"filled_shells": {"Pr 5d": {"electrons_per_atom": 1.2, "centre_eV": -3.97, "lower_mark_eV": -5.9, "upper_mark_eV": -2.4}, "Mn 3d": {"electrons_per_atom": 5.1, "centre_eV": -2.71, "lower_mark_eV": -4.8, "upper_mark_eV": -0.5}, "Sb 5s": {"electrons_per_atom": 0.7, "centre_eV": -9.42, "lower_mark_eV": -10.4, "upper_mark_eV": -6.4}, "Sb 5p": {"electrons_per_atom": 1.1, "centre_eV": -6.11, "lower_mark_eV": -8.1, "upper_mark_eV": -4.1}, "O 2p": {"electrons_per_atom": 5.0, "centre_eV": -3.72, "lower_mark_eV": -6.6, "upper_mark_eV": -2.2}}, "shares_within_0.3_eV_of_the_valence_band_top_percent": {"Mn 3d": 55, "O 2p": 38, "Pr 5d": 1, "Sb 5p": 1, "the rest": 5}, "shares_within_0.3_eV_of_the_conduction_band_bottom_percent": {"Sb 5s": 34, "O 2p": 28, "Mn 3d": 3, "Pr 5d": 2, "the rest": 33}, "shares_of_the_highest_filled_state_percent": {"Mn 3d": 53, "O 2p": 41, "Pr 5d": 2, "the rest": 4}, "shares_of_the_lowest_empty_state_percent": {"Sb 5s": 32, "O 2p": 24, "Pr 5d": 2, "Mn 3d": 2, "the rest": 39}}, "ground_state": {"method": "r²SCAN+U", "program": "our DFT code", "energy_above_hull_meV_per_atom": 0, "magnetic_order_without_4f_moments": "ferrimagnetic", "kind_of_order_is_decided_in_this_method": false}, "notes_on_the_results": {"notes": ["The remaining notes are on the crystal's structure and ground state.", "The magnetic order is undecided, since the lowest states are too close to rank with confidence."]}, "run_times": {"this_property": ["Our DFT code, r²SCAN+U single point with density of states (22 atoms, 4×4×4 k-mesh, 9×9×9 k-mesh for the density of states, spin-polarised): 51 s on 16 vCPUs (AMD EPYC)."]}}